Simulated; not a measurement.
{"fragment": "SiBr3N(CH3)2", "formula": "SiC2H6NBr3", "face": "C54-TiSi₂(131)", "about": "Part of a network of reactions for the thermal atomic layer deposition of TiSi2 on itself. The slab was cut from the crystal at rev-vdW-DF2's lattice (a = 4.805, b = 8.267, c = 8.541 Å), and is 7.5 Å thick, with its lowest 50% of atoms held and Si and Ti outermost. In rev-vdW-DF2 its surface energy is 10% above that of the lowest face that was tried, (111), at chemical potentials midway between those of the film's equilibria with its two neighbouring solids. In rev-vdW-DF2's tests of this slab with Cl, CO and an adatom, a finer k-mesh than the energies' moved an energy of adsorption by up to 0.01 eV (0.8%), a wider cell (where the site was the same) by 0.008 eV (0.5%), and more held layers by 0.01 eV (0.7%), where the percentages are of those energies' mean size. By rev-vdW-DF2's static energies this ending would take up more Si even at the film's Si-poor limit, so a lone fragment here binds to a face that would probably be partly covered. The film is taken to be this form of the crystal, though it may grow in another, or be amorphous.", "method": "Plane-wave PAW DFT. rev-vdW-DF2 made the structures and vibrations, from starts that learned potentials proposed, and r²SCAN+rVV10, optB88-vdW and RPBE are single points on those structures. optB88-vdW is close kin to rev-vdW-DF2, so their agreement shows little, and RPBE has no dispersion, so it binds large fragments too weakly. A star marks what is adsorbed. Each fragment is alone in its cell on a clean face, where a film that grows is crowded and rough. Energies are electronic, with no zero-point energy unless they say so. The slab is Ti24Si48, with its lowest 36 atoms held, in a cell of 1.11 nm² by 27.5 Å, with a dipole correction. Its k-mesh is 2×2 shifted for structures and 3×3 shifted for energies, which are extrapolated from a Gaussian smearing of 0.2 eV. Each energy had a search for lower electronic states. rev-vdW-DF2's also tested for a magnet, and the other methods have spin only where it found one. Free molecules and solids were relaxed in rev-vdW-DF2 too, in cells and meshes of their own, and each method has one cutoff for them and the slab. Atoms count as bonded within 1.22 times the sum of their covalent radii plus 0.1 Å, and hollows of different stacking aren't told apart. Wavenumbers are with the slab held still, so by the reduced mass the stretch of a bond to one of its atoms is too low, by up to about half where that atom is much the lighter.", "search": "The learned potential PET-MAD relaxed 112 starts, which were made by bringing the free molecule down onto the face, so a form that lies behind a barrier isn't among them. It then tried 96 changes to the lowest. Another learned potential relaxed 144 more starts. DFT relaxed 5 of the proposed structures.", "known_errors": ["Against 9 binding energies of H, O and small molecules on Ru, Rh and Ir, derived from measurements, the mean absolute error was 0.33 eV (29% of the mean size) in rev-vdW-DF2, 0.49 (43%) in r²SCAN+rVV10, 0.33 (29%) in optB88-vdW and 0.29 (25%) in RPBE. In rev-vdW-DF2, all of them were too strong. RPBE's error is mostly that of NH₃ and two alkanes, which it binds too weakly or not at all. In rev-vdW-DF2, 7 differences between them of over 0.2 eV (0.61 on average) were 25% off, and 100% had the right sign. So rev-vdW-DF2 missed our pass mark (0.2 eV and 25%, with differences under 50% off and 85% right in sign). Trends between faces are barely tested. No measured case had a halogen, a precursor or a large ligand, or was on Mo or a compound.", "A random 75 early fragments were searched again, about three times as hard and from another seed. In rev-vdW-DF2 that found a state over 0.1 eV lower (3% of a mean formation energy) in 6 of them, by at most 0.8 eV. The larger ones among them had had about 50 to 65 starts on PET-MAD, where later ones have 112."], "adsorption_energy_eV": {"reaction": "SiBr3N(CH3)2(g) → SiBr3N(CH3)2*", "rev-vdW-DF2": -1.36, "r²SCAN+rVV10": -1.39, "optB88-vdW": -1.49, "RPBE": -0.04, "range": "1.45 eV, 136% of their mean size (0.13 eV without RPBE)", "signs": "agree"}, "formation_energy_eV": {"reaction": "2 CH4(g) + NH3(g) + SiH4(g) + 3 HBr(g) → SiBr3N(CH3)2* + 6 H2(g)", "rev-vdW-DF2": -2.31, "r²SCAN+rVV10": -2.24, "optB88-vdW": -2.56, "RPBE": -0.11, "range": "2.45 eV, 136% of their mean size (0.32 eV without RPBE)", "signs": "agree"}, "desorption": {"about": "Whole, by detailed balance with an ideal gas, assuming that every collision sticks with no barrier, on 15 sites a nm². It may react sooner. The adsorbate's atoms vibrate harmonically on a rigid slab, with imaginary modes and those under 50 cm⁻¹ raised to that, which understates the entropy of what is loosely bound.", "°C": [200, 300, 400], "rev-vdW-DF2_zero_point_change_on_adsorbing_eV": 0.01, "free_energy_of_adsorption_at_10_Pa_eV": {"rev-vdW-DF2": [0.04, 0.32, 0.6], "r²SCAN+rVV10": [0.01, 0.29, 0.57], "optB88-vdW": [-0.09, 0.19, 0.47]}, "log10_rate_constant_per_s": {"rev-vdW-DF2": [4.1, 6.4, 8.0], "r²SCAN+rVV10": [3.8, 6.2, 7.8], "optB88-vdW": [2.7, 5.3, 7.1], "range": [1.4, 1.1, 0.9]}, "unbound_at_this_structure_or_too_weakly_bound_for_a_rate_in": ["RPBE"]}, "in_rev-vdW-DF2": {"bonded": "Br to 1 Ti (×2)", "bonds_to_the_slab_Å": {"Br11–Ti(s)": [2.76], "Br13–Ti(s)": [2.75]}, "own_bonds_Å": {"C1–N5": 1.47, "N5–C6": 1.47, "N5–Si10": 1.69, "Si10–Br11": 2.3, "Si10–Br12": 2.24, "Si10–Br13": 2.29}, "bader_charge_e": -0.13, "bader_charges_e": {"C1": 0.32, "N5": -1.49, "C6": 0.32, "Si10": 2.53, "Br11": -0.64, "Br12": -0.63, "Br13": -0.65}, "work_function_eV": {"clean": 4.38, "with_it": 3.79}, "d_band_centre_of_the_bonded_atoms_when_clean_eV": 0.95, "largest_move_of_a_slab_atom_Å": 0.07, "wavenumbers_cm-1": "20 24 37 46 52 61 93 98 112 118 132 137 182 206 222 258 286 385 423 432 694 972 1047 1076 1121 1129 1267 1394 1417 1420 1430 1438 1460 2897 2899 2955 2959 3024 3031", "poses_and_their_eV_above_it_on_the_structures_mesh": [["Br to 1 Ti (×2)", 0.0], ["N to 1 Ti; Br to 1 Ti (×2)", 0.02], ["N to 1 Ti; Br to 1 Ti", 0.15]], "structure_Å": "C1 0.00 0.00 3.37; H2 0.46 -0.73 2.68; H3 0.37 -0.20 4.39; H4 0.32 1.00 3.05; N5 -1.46 -0.14 3.29; C6 -1.91 -1.50 3.60; H7 -1.63 -1.79 4.63; H8 -1.44 -2.20 2.89; H9 -3.00 -1.59 3.48; Si10 -2.51 1.16 3.50; Br11 -4.58 0.73 2.61; Br12 -2.99 1.68 5.63; Br13 -1.59 3.10 2.69; Ti(s) -4.75 -0.10 -0.02; Ti(s) -1.13 3.11 -0.02"}, "doubts": ["Some of these results are doubtful; see the notes after them."], "notes_on_the_results": {"doubts": ["In DFT 1 of its 5 starts didn't stay whole, and the lowest of those became SiBr2N(CH3)2* + Br*, so this minimum may be a high and short-lived one, whose energy is no guide to how strongly the face binds it."]}, "run_times": ["a search for a fragment's poses with the learned potential PET-MAD (85 atoms): 1,013 s on 16 vCPUs (AMD EPYC).", "relaxations with a learned potential, and not DFT (85 atoms): 23 s on one shared H100.", "rev-vdW-DF2 relaxation of a slab, 6 runs (72 to 85 atoms): 31 to 300 s each on 16 vCPUs (AMD EPYC, Intel Xeon).", "rev-vdW-DF2 single point on a slab, with a search for lower electronic states, 4 runs (72 to 85 atoms): 82 to 1,055 s each on 16 vCPUs (Intel Xeon).", "r²SCAN+rVV10 single point on a slab, with a search for lower electronic states, 2 runs (72 to 85 atoms): 293 to 317 s each on 16 vCPUs (Intel Xeon).", "optB88-vdW single point on a slab, with a search for lower electronic states, 2 runs (72 to 85 atoms): 39 to 66 s each on 16 vCPUs (AMD EPYC, Intel Xeon).", "RPBE single point on a slab, with a search for lower electronic states, 2 runs (72 to 85 atoms): 30 to 40 s each on 16 vCPUs (AMD EPYC).", "rev-vdW-DF2 force constants of an adsorbate by finite differences in the DFT code, 3 runs (85 atoms): 336 to 1,647 s each on 16 vCPUs (AMD EPYC, Intel Xeon)."]}